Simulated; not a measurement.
{"formula": "Rb2LiPuF6", "space_group": "Fm-3m", "property": "refractive index and optical absorption", "method": {"name": "r²SCAN by independent particles, moved to HSE06's gap, without excitons, local fields, phonons or spin–orbit coupling", "program": "dft", "known_error": "We have no test on magnets, and in our tests on 54 other crystals with direct gaps over 1.2 eV, it missed the refractive index measured below the gap by 3% on average."}, "notes": ["Spin–orbit coupling, which is left out, splits a partly filled f shell, and may change the gap and this spectrum markedly.", "The onsets share the error of HSE06's gap. We have no test on such magnets, and in our tests on four magnetic dioxides of actinides HSE06 missed the measured gap by 0.3 eV on average.", "The remaining notes are on the crystal's structure and ground state.", "A partly filled 5f shell has several states in r²SCAN, and a calculation can end in one that is up to 0.1 eV per atom above the lowest, with another gap and another ranking of the magnetic orders.", "r²SCAN puts the filled 5f levels of plutonium too high and the empty ones too low, so the real gap may be much wider than r²SCAN's, as it was by 1.5 to 2 eV in our tests of three dioxides.", "With spin–orbit coupling a gap in r²SCAN is usually too narrow, so it needn't be nearer the real one than the gap without.", "r²SCAN can choose the wrong magnetic order, or give one to a crystal that really has none."], "caution": "Some of these results are doubtful; see the notes after them.", "values": {"refractive_index_at_long_wavelengths": 1.49, "electronic_permittivity": 2.22, "refractive_index_at_589_nm": 1.5, "abbe_number": 81, "onset_of_direct_absorption_at_1_per_μm_eV": 4.47, "onset_above_band_gap_eV": 0.42, "onset_of_direct_absorption_at_10_per_μm_eV": 6.64, "direct_absorption_at_589_nm_per_μm": 0, "efficiency_of_an_ideal_solar_cell_0.5_μm_thick_by_direct_absorption_percent": 0.0}, "structure": {"cell": {"a": 8.694}, "sites": [["Rb", "8c", 0.25, 0.25, 0.25], ["Li", "4a", 0, 0, 0], ["Pu", "4b", 0.5, 0.5, 0.5], ["F", "24e", 0.2386, 0, 0]], "relaxed_in": "r²SCAN", "starting_structure": "a calculated one from the Alexandria database"}, "ground_state": {"method": "r²SCAN", "program": "dft", "energy_above_hull_meV_per_atom": 66, "magnetic_order": "ferromagnetic", "kind_of_order_is_decided_in_this_method": false}, "notes_on_the_results": {"notes": ["Every transition is moved up by 2.63 eV, which makes the least direct gap 4.09 eV, as in HSE06. The band gap in HSE06 is 4.05 eV, and without phonons nothing is absorbed between the two.", "The transition across r²SCAN's least direct gap, at X, is forbidden or nearly so: its Kane energy 2|p|²/m is under 0.01 eV. No transition at that point up to 3.0 eV higher has a mean Kane energy of 1 eV.", "Direct absorption that is under 1 per μm, but can still matter in a thick piece, begins at the least direct gap of 4.09 eV.", "Some polarisation reaches 1 per μm at 4.31 eV, and at 4.48 eV all of them do, a spread of 0.18 eV. In between, the strongest absorption falls back to 0.02 per μm, at 4.41 eV.", "Up to 11 eV, the mean ε₂, smoothed by 0.1 eV, has peaks of 1.4 at 6.9 eV and 0.55 at 7.5 eV.", "The shift exceeds the gap that it corrects, so the strength of the absorption near the edge is uncertain. Where that absorption is strong, the index is uncertain too, even at long wavelengths. In a magnet one shift for all transitions is crude, and those within an ion's own shell, which colour many such crystals, are missing. Its magnetic order, with its orbitals, has less symmetry than the given structure, and so adds to any difference between polarisations. Domains, or warmth, would average that part out. With Pu, spin–orbit coupling could lower the edge by anything from almost nothing to about 1.2 eV, and no value from this spectrum is corrected for that. If p, d or f levels of Pu form a band edge, spin–orbit coupling mixes them, which can brighten a weak or forbidden transition, though not one that parity forbids, and can shrink the spread between polarisations. r²SCAN misplaces the f levels of Pu, so the transitions from or to them are unreliable.", "The remaining notes are on the crystal's structure and ground state.", "The ground state's moments on plutonium are the spins alone, without the orbital moments that spin–orbit coupling brings. The real moments on plutonium, and their order, may be quite different, or they may vanish.", "The magnetic order is undecided, since the lowest states are too close to rank with confidence.", "A distortion to a lower symmetry strains the crystal by up to 0.4% and shifts atoms by up to 0.02 Å, which is averaged out in the structure that is given."]}, "run_times": {"this_property": ["HSE06 single point with band energies, 2 runs (10 atoms, 75 k-points, bands at 5 k-points, spin-polarised): 77 s to 2.0 min each on 16 vCPUs (Intel Xeon).", "PBEsol+U single point, 6 runs (10 atoms, 16 k-points, spin-polarised): 6 to 10 s each on 4 vCPUs (Intel Xeon), summing to 49 s.", "PBEsol+U search for the lowest filling of the orbitals (10 atoms, 16 k-points, spin-polarised, light settings): 53 s on 4 vCPUs (Intel Xeon).", "r²SCAN single point with independent-particle optics, 2 runs (10 atoms, 6×6×6 k-mesh, spin-polarised): 59 s (1 k-point for the optics, 26 empty bands) and 4.7 min (46 empty bands, k·p interpolation between the k-points) on 4 vCPUs (Intel Xeon).", "Together these used 83 vCPU-minutes."]}}